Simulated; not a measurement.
{"material": "SrHf₀.₅Ti₀.₅O₃/AgNbO₃ on KTa₀.₇₅Nb₀.₂₅O₃(001)", "family": "junctions of perovskite oxides", "design": {"substrate": "KTa0.75Nb0.25O3", "face": "001", "first": "SrHf0.5Ti0.5O3", "second": "AgNbO3"}, "junction": "SrHf₀.₅Ti₀.₅O₃/AgNbO₃ on KTa₀.₇₅Nb₀.₂₅O₃(001)", "structure": "perovskite", "substrate": "KTa₀.₇₅Nb₀.₂₅O₃", "face": "(001)", "method": {"program": "dft", "version": "0.2.0 for most permittivities and relaxations of superlattices", "settings": "PAW at 520 eV. Each layer is relaxed in r²SCAN as a strained bulk crystal. Its band edges are those of a dielectric-dependent hybrid, which is PBE0 with its share of exact exchange set once to the inverse of the layer's electronic permittivity in r²SCAN. r²SCAN adds the shifts from a finer k-mesh and from spin–orbit coupling. The potentials at the atoms of an r²SCAN superlattice line up the two layers, whose middles are held while the interfaces relax, and the barriers are the mean of its two interfaces'."}, "check_against_measurements": {"summary": "The barrier for holes was compared with five measured junctions (Schafranek et al., 2011; Treske et al., 2015; Baniecki et al., 2017; Kim et al., 2019; Hoffmann et al., 2026), which are too few for a verdict. Two of the five are photoemission values that their authors think 0.3 and 0.4 eV too small, and two more junctions were left out since laboratories disagree. Its mean error was 0.58 eV in a value, more than the measured values' mean size of 0.34 eV, and 0.43 eV in a change between two junctions, which beats predicting no change (0.73 eV) only through one of the five. Two barriers calculated as 1.1 eV were measured as 0.16 and 0.30 eV, and one calculated as −0.54 eV as 0.15 eV. HSE06, which hadn't been chosen beforehand, did better on the same five, with 0.37 eV in a value and 0.16 eV in a change. The barrier for electrons did worse than predicting no change, with a mean error of 1.2 eV on six junctions, whose values were derived from valence offsets and gaps, or from tunnelling fits that their authors call underestimates (Kim et al., 2017 and 2019; Cho et al., 2021). Alloys and the gaps are unchecked.", "properties": {"barrier for holes": {"bar": "missed, with too few cases, an error in a change of 0.43 eV, against a bar of 0.35 and 0.73 for predicting no change, and an error in a value of 0.58 eV, against a bar of 0.17", "least_change_taken_as_resolved": "0.75 eV"}}, "failed": {"barrier for electrons": "an error in a change of 0.83 eV, against a bar of 0.13 and 0.27 for predicting no change"}}, "warnings": "An alloy is one small ordered cell, the interfaces are undoped, and the atoms don't vibrate. Whether a layer could be grown, or would relax its strain, separate or take another structure, is untested. Each bulk layer keeps a centre of inversion, so a ferroelectric is calculated unpolarised. The superlattice's free planes can polarise. In five junctions with a titanate, barring their moves in the plane changed the r²SCAN line-up by up to 0.05 eV. Relaxed in the DFT code's r²SCAN, eleven alloys' lattice constants lay from 0.1% below to 0.8% above the interpolated ones, so an alloy's strains can be out by that much. Two B cations in equal amounts are in rock-salt order, whose gap may be far from a random alloy's. The layers share an AO plane at one interface and a BO₂ plane at the other, and the barriers are the mean of the two. Those planes leave no charge even where the cations' valences differ, so any electron gas is left out.", "definitions": "The barrier for electrons is the second layer's conduction edge less the first's, and that for holes is the first's valence edge less the second's. Of the four methods, the last is the result, and the only one that the check against measurements speaks of. The substrate only sets the lattice in the plane. Strain is positive under tension, against a lattice that in an alloy is interpolated linearly between calculated ones.", "barriers_from_the_first_layer_into_the_second_eV": {"r²SCAN": {"electrons": -1.114, "holes": -0.593}, "HSE06": {"electrons": -1.345, "holes": -0.529}, "dielectric-dependent hybrid": {"electrons": -1.478, "holes": -0.949}, "that hybrid with spin–orbit coupling": {"electrons": -1.454, "holes": -1.038}}, "calculated_alignment": "straddling (type I)", "layers": [{"material": "SrHf₀.₅Ti₀.₅O₃", "is_an_ordered_model_of_an_alloy": true, "strains_along_the_cell_vectors_in_the_plane_percent": [-0.12, -0.12], "principal_strains_in_the_plane_percent": [-0.12, -0.12], "strain_along_the_growth_percent": 0.07, "mean_bonds_A": {"Hf–O": 2.068, "Ti–O": 1.964}, "mean_B_O_B_angles_degrees": {"in the plane": 164.6, "across the plane": 163.4}, "electronic_permittivity_r2scan": 4.75, "share_of_exact_exchange": 0.211, "orbitals_of_the_edges_r2scan": {"valence": {"O 2p": 0.992}, "conduction": {"O 2p": 0.021, "Hf 5d": 0.236, "Ti 3d": 0.743}}, "gap_eV": {"r²SCAN": 3.233, "HSE06": 4.372, "dielectric-dependent hybrid": 4.755, "that hybrid with spin–orbit coupling": 4.734}, "structure_before_relaxing_A": {"symbols": ["O", "O", "O", "O", "O", "O", "O", "O", "O", "O", "O", "O", "Hf", "Ti", "Ti", "Hf", "Sr", "Sr", "Sr", "Sr"], "cell": [[5.645, 0.0, 0.0], [0.0, 5.645, 0.0], [0.0, 0.0, 7.998945]], "positions": [[1.270125, 1.552375, -0.199977], [4.092625, 1.270125, 0.199977], [1.552375, 4.374875, -0.199977], [4.374875, 4.092625, 0.199977], [0.282245, 0.0, 1.999736], [2.540255, 2.8225, 1.999736], [1.270125, 1.552375, 4.19945], [4.092625, 1.270125, 3.799496], [1.552375, 4.374875, 4.19945], [4.374875, 4.092625, 3.799496], [-0.282245, 0.0, 5.999209], [3.104745, 2.8225, 5.999209], [0.0, 0.0, 0.0], [2.8225, 2.8225, 0.0], [0.0, 0.0, 3.999473], [2.8225, 2.8225, 3.999473], [2.8225, 0.0, 1.999736], [0.0, 2.8225, 1.999736], [2.8225, 0.0, 5.999209], [0.0, 2.8225, 5.999209]]}, "structure_after_relaxing_A": {"symbols": ["O", "O", "O", "O", "O", "O", "O", "O", "O", "O", "O", "O", "Hf", "Ti", "Ti", "Hf", "Sr", "Sr", "Sr", "Sr"], "cell": [[5.645, 0.0, 0.0], [0.0, 5.645, 0.0], [-0.010451, 0.0, 7.99897]], "positions": [[1.323721, 1.563816, 7.784559], [4.078432, 1.329787, 0.214469], [1.556117, 4.315213, 7.784501], [4.310828, 4.081184, 0.21441], [0.28752, 0.03221, 2.05173], [2.529754, 2.85471, 1.947755], [1.250707, 1.492713, 4.213954], [4.151446, 1.258684, 3.785074], [1.483103, 4.386316, 4.213895], [4.383842, 4.152287, 3.785016], [5.347029, -0.03221, 5.94724], [3.104795, 2.79029, 6.051215], [0.0, 0.0, -0.0], [2.8225, 2.8225, -0.0], [-0.005225, 0.0, 3.999485], [2.817275, 2.8225, 3.999485], [2.837146, -0.076591, 1.997529], [-0.019872, 2.745909, 2.001956], [2.797403, 0.076591, 6.001441], [0.009421, 2.899091, 5.997014]]}}, {"material": "AgNbO₃", "is_an_ordered_model_of_an_alloy": false, "strains_along_the_cell_vectors_in_the_plane_percent": [1.62, 1.62], "principal_strains_in_the_plane_percent": [1.62, 1.62], "strain_along_the_growth_percent": -1.04, "mean_bonds_A": {"Nb–O": 2.003}, "mean_B_O_B_angles_degrees": {"in the plane": 164.7, "across the plane": 157.3}, "electronic_permittivity_r2scan": 7.07, "share_of_exact_exchange": 0.141, "orbitals_of_the_edges_r2scan": {"valence": {"O 2p": 0.601, "Ag 4d": 0.399}, "conduction": {"Nb 4d": 0.999}}, "gap_eV": {"r²SCAN": 1.526, "HSE06": 2.498, "dielectric-dependent hybrid": 2.329, "that hybrid with spin–orbit coupling": 2.241}, "structure_before_relaxing_A": {"symbols": ["O", "O", "O", "O", "O", "O", "O", "O", "O", "O", "O", "O", "Nb", "Nb", "Nb", "Nb", "Ag", "Ag", "Ag", "Ag"], "cell": [[5.645, 0.0, 0.0], [0.0, 5.645, 0.0], [0.0, 0.0, 7.780608]], "positions": [[1.270125, 1.552375, -0.194514], [4.092625, 1.270125, 0.194514], [1.552375, 4.374875, -0.194514], [4.374875, 4.092625, 0.194514], [0.282252, 0.0, 1.945152], [2.540248, 2.8225, 1.945152], [1.270125, 1.552375, 4.084818], [4.092625, 1.270125, 3.69579], [1.552375, 4.374875, 4.084818], [4.374875, 4.092625, 3.69579], [-0.282252, 0.0, 5.835456], [3.104752, 2.8225, 5.835456], [0.0, 0.0, 0.0], [2.8225, 2.8225, 0.0], [0.0, 0.0, 3.890304], [2.8225, 2.8225, 3.890304], [2.8225, 0.0, 1.945152], [0.0, 2.8225, 1.945152], [2.8225, 0.0, 5.835456], [0.0, 2.8225, 5.835456]]}, "structure_after_relaxing_A": {"symbols": ["O", "O", "O", "O", "O", "O", "O", "O", "O", "O", "O", "O", "Nb", "Nb", "Nb", "Nb", "Ag", "Ag", "Ag", "Ag"], "cell": [[5.645, 0.0, 0.0], [0.0, 5.645, 0.0], [0.0, 0.0, 7.774411]], "positions": [[1.410762, 1.411913, 7.506688], [4.233262, 1.410587, 0.267723], [1.411738, 4.234413, 7.506688], [4.234238, 4.233087, 0.267723], [0.39026, 7.4e-05, 1.943603], [2.43224, 2.822574, 1.943603], [1.410762, 1.411913, 4.154929], [4.233262, 1.410587, 3.619483], [1.411738, 4.234413, 4.154929], [4.234238, 4.233087, 3.619483], [5.25474, -7.4e-05, 5.830808], [3.21276, 2.822426, 5.830808], [0.0, 0.0, 0.0], [2.8225, 2.8225, 0.0], [0.0, 0.0, 3.887206], [2.8225, 2.8225, 3.887206], [2.843694, -0.001217, 1.943603], [-0.021194, 2.821283, 1.943603], [2.801306, 0.001217, 5.830808], [0.021194, 2.823717, 5.830808]]}}], "superlattice": {"thicknesses_A": {"AgNbO₃": 21.4, "SrHf₀.₅Ti₀.₅O₃": 26.0}, "atoms_held": [1, 3, 6, 8, 11, 14, 17, 20, 23, 26, 29, 31, 34, 36, 39, 42, 45, 48, 51, 53, 56, 59, 63, 66, 70, 73, 76, 79, 82, 85, 89, 92, 95, 98, 102, 105, 108, 111, 115, 118], "structure_before_relaxing_A": {"symbols": ["O", "O", "O", "O", "O", "O", "O", "O", "O", "O", "O", "O", "O", "O", "O", "O", "O", "O", "O", "O", "O", "O", "O", "O", "O", "O", "O", "O", "O", "O", "O", "O", "O", "Nb", "Nb", "Nb", "Nb", "Nb", "Nb", "Nb", "Nb", "Nb", "Nb", "Nb", "Ag", "Ag", "Ag", "Ag", "Ag", "Ag", "Ag", "Ag", "Ag", "Ag", "Ag", "O", "O", "O", "O", "O", "O", "O", "O", "O", "O", "O", "O", "O", "O", "O", "O", "O", "O", "O", "O", "O", "O", "O", "O", "O", "O", "O", "O", "O", "O", "O", "O", "O", "O", "O", "O", "O", "O", "O", "Hf", "Hf", "Hf", "Ti", "Ti", "Ti", "Ti", "Ti", "Ti", "Ti", "Hf", "Hf", "Hf", "Sr", "Sr", "Sr", "Sr", "Sr", "Sr", "Sr", "Sr", "Sr", "Sr", "Sr", "Sr", "Sr"], "cell": [[5.645, 0.0, 0.0], [0.0, 5.645, 0.0], [-0.033966, 0.0, 47.376283]], "positions": [[1.376796, 1.411913, 47.10856], [1.410762, 1.411913, 7.506688], [1.410762, 1.411913, 15.281099], [4.233262, 1.410587, 8.042134], [4.233262, 1.410587, 15.816545], [1.377772, 4.234413, 47.10856], [1.411738, 4.234413, 7.506688], [1.411738, 4.234413, 15.281099], [4.234238, 4.233087, 8.042134], [4.234238, 4.233087, 15.816545], [0.39026, 7.4e-05, 1.943603], [0.39026, 7.4e-05, 9.718014], [0.39026, 7.4e-05, 17.492425], [2.43224, 2.822574, 1.943603], [2.43224, 2.822574, 9.718014], [2.43224, 2.822574, 17.492425], [1.410762, 1.411913, 4.154929], [1.410762, 1.411913, 11.92934], [1.410762, 1.411913, 19.703751], [4.233262, 1.410587, 3.619483], [4.233262, 1.410587, 11.393894], [4.233262, 1.410587, 19.168305], [1.411738, 4.234413, 4.154929], [1.411738, 4.234413, 11.92934], [1.411738, 4.234413, 19.703751], [4.234238, 4.233087, 3.619483], [4.234238, 4.233087, 11.393894], [4.234238, 4.233087, 19.168305], [5.25474, 5.644926, 5.830808], [5.25474, 5.644926, 13.605219], [3.21276, 2.822426, 5.830808], [3.21276, 2.822426, 13.605219], [3.21276, 2.822426, 21.37963], [-0.0, -0.0, -0.0], [-0.0, -0.0, 7.774411], [-0.0, -0.0, 15.548822], [2.8225, 2.8225, 7.774411], [2.8225, 2.8225, 15.548822], [-0.0, -0.0, 3.887206], [-0.0, -0.0, 11.661617], [-0.0, -0.0, 19.436028], [2.8225, 2.8225, 3.887206], [2.8225, 2.8225, 11.661617], [2.8225, 2.8225, 19.436028], [2.843694, 5.643783, 1.943603], [2.843694, 5.643783, 9.718014], [2.843694, 5.643783, 17.492425], [5.623806, 2.821283, 1.943603], [5.623806, 2.821283, 9.718014], [5.623806, 2.821283, 17.492425], [2.801306, 0.001217, 5.830808], [2.801306, 0.001217, 13.605219], [0.021194, 2.823717, 5.830808], [0.021194, 2.823717, 13.605219], [0.021194, 2.823717, 21.37963], [1.331559, 1.563816, 23.164962], [1.321108, 1.563816, 31.163932], [1.310657, 1.563816, 39.162902], [4.075819, 1.329787, 23.593842], [4.065368, 1.329787, 31.592812], [4.054917, 1.329787, 39.591782], [4.078432, 1.329787, 0.214469], [1.563955, 4.315213, 23.164904], [1.553504, 4.315213, 31.163874], [1.543053, 4.315213, 39.162844], [4.308215, 4.081184, 23.593783], [4.297764, 4.081184, 31.592753], [4.287313, 4.081184, 39.591723], [4.310828, 4.081184, 0.21441], [0.284907, 0.03221, 25.431103], [0.274456, 0.03221, 33.430073], [0.264005, 0.03221, 41.429043], [2.527141, 2.85471, 25.327128], [2.51669, 2.85471, 33.326098], [2.506239, 2.85471, 41.325068], [1.248094, 1.492713, 27.593327], [1.237643, 1.492713, 35.592297], [1.227192, 1.492713, 43.591267], [4.148833, 1.258684, 27.164447], [4.138382, 1.258684, 35.163417], [4.127931, 1.258684, 43.162387], [1.48049, 4.386316, 27.593268], [1.470039, 4.386316, 35.592238], [1.459588, 4.386316, 43.591208], [4.381229, 4.152287, 27.164389], [4.370778, 4.152287, 35.163359], [4.360327, 4.152287, 43.162329], [5.354867, 5.61279, 21.327643], [5.344416, 5.61279, 29.326613], [5.333965, 5.61279, 37.325583], [5.323514, 5.61279, 45.324553], [3.102182, 2.79029, 29.430588], [3.091731, 2.79029, 37.429558], [3.08128, 2.79029, 45.428528], [-0.002613, -0.0, 23.379373], [-0.013064, -0.0, 31.378343], [-0.023515, -0.0, 39.377313], [2.819887, 2.8225, 23.379373], [2.809436, 2.8225, 31.378343], [2.798985, 2.8225, 39.377313], [2.8225, 2.8225, 0.0], [-0.007838, -0.0, 27.378858], [-0.018289, -0.0, 35.377828], [-0.02874, -0.0, 43.376798], [2.814662, 2.8225, 27.378858], [2.804211, 2.8225, 35.377828], [2.79376, 2.8225, 43.376798], [2.834533, 5.568409, 25.376902], [2.824082, 5.568409, 33.375872], [2.813631, 5.568409, 41.374842], [5.622515, 2.745909, 25.381329], [5.612064, 2.745909, 33.380299], [5.601613, 2.745909, 41.379269], [2.805241, 0.076591, 21.381844], [2.79479, 0.076591, 29.380814], [2.784339, 0.076591, 37.379784], [2.773888, 0.076591, 45.378754], [0.006808, 2.899091, 29.376387], [-0.003643, 2.899091, 37.375357], [-0.014094, 2.899091, 45.374327]]}, "structure_after_relaxing_A": {"symbols": ["O", "O", "O", "O", "O", "O", "O", "O", "O", "O", "O", "O", "O", "O", "O", "O", "O", "O", "O", "O", "O", "O", "O", "O", "O", "O", "O", "O", "O", "O", "O", "O", "O", "Nb", "Nb", "Nb", "Nb", "Nb", "Nb", "Nb", "Nb", "Nb", "Nb", "Nb", "Ag", "Ag", "Ag", "Ag", "Ag", "Ag", "Ag", "Ag", "Ag", "Ag", "Ag", "O", "O", "O", "O", "O", "O", "O", "O", "O", "O", "O", "O", "O", "O", "O", "O", "O", "O", "O", "O", "O", "O", "O", "O", "O", "O", "O", "O", "O", "O", "O", "O", "O", "O", "O", "O", "O", "O", "O", "Hf", "Hf", "Hf", "Ti", "Ti", "Ti", "Ti", "Ti", "Ti", "Ti", "Hf", "Hf", "Hf", "Sr", "Sr", "Sr", "Sr", "Sr", "Sr", "Sr", "Sr", "Sr", "Sr", "Sr", "Sr", "Sr"], "cell": [[5.645, 0.0, 0.0], [0.0, 5.645, 0.0], [-0.033966, 0.0, 47.376283]], "positions": [[1.329336, 1.395161, 47.091995], [1.410762, 1.411913, 7.506688], [1.553833, 1.266123, 15.246631], [4.233262, 1.410587, 8.042134], [4.401654, 1.558984, 15.783398], [1.381123, 4.228516, 47.100647], [1.411738, 4.234413, 7.506688], [1.270292, 4.078909, 15.334497], [4.234238, 4.233087, 8.042134], [4.086767, 4.385541, 15.825815], [0.316536, -0.078541, 1.948231], [0.39026, 7.4e-05, 9.718014], [0.356887, 0.069285, 17.478265], [2.497233, 2.747677, 1.929475], [2.43224, 2.822574, 9.718014], [2.47914, 2.690517, 17.486963], [1.581599, 1.24265, 4.130465], [1.410762, 1.411913, 11.92934], [1.275452, 1.509047, 19.773798], [4.45613, 1.629661, 3.629001], [4.233262, 1.410587, 11.393894], [4.0303, 1.129413, 19.318293], [1.231202, 4.072768, 4.13111], [1.411738, 4.234413, 11.92934], [1.624094, 4.385674, 19.587603], [4.012461, 4.453201, 3.623815], [4.234238, 4.233087, 11.393894], [4.408942, 3.994644, 19.1309], [5.260773, 5.654138, 5.825703], [5.25474, 5.644926, 13.605219], [3.182799, 2.835414, 5.821085], [3.21276, 2.822426, 13.605219], [3.146201, 2.848167, 21.368326], [0.12041, 0.002948, 0.017892], [0.0, 0.0, 7.774411], [0.206081, -0.01498, 15.490951], [2.8225, 2.8225, 7.774411], [3.039392, 2.843291, 15.598866], [0.023464, 0.234584, 3.909457], [0.0, 0.0, 11.661617], [-0.175241, -0.10929, 19.369965], [2.78632, 3.058884, 3.850149], [2.8225, 2.8225, 11.661617], [2.639012, 2.792376, 19.497365], [2.892623, 5.77396, 1.891254], [2.843694, 5.643783, 9.718014], [2.818124, 5.671902, 17.445057], [5.656617, 2.915741, 1.886989], [5.623806, 2.821283, 9.718014], [5.693853, 2.734375, 17.51262], [2.825042, 0.043419, 5.861623], [2.801306, 0.001217, 13.605219], [-0.028247, 2.875855, 5.859305], [0.021194, 2.823717, 13.605219], [-0.081458, 2.761601, 21.563901], [1.337498, 1.526224, 23.140888], [1.321108, 1.563816, 31.163932], [1.300707, 1.565145, 39.176979], [4.048937, 1.289546, 23.55737], [4.065368, 1.329787, 31.592812], [4.0439, 1.306972, 39.595801], [4.190746, 1.343721, 0.097665], [1.589453, 4.311749, 23.300333], [1.553504, 4.315213, 31.163874], [1.554605, 4.316277, 39.177915], [4.255128, 4.087368, 23.689934], [4.297764, 4.081184, 31.592753], [4.300867, 4.058548, 39.595637], [4.230231, 4.155583, 0.104914], [0.262582, 0.068366, 25.433257], [0.274456, 0.03221, 33.430073], [0.246412, 0.011158, 41.446959], [2.526557, 2.740286, 25.33386], [2.51669, 2.85471, 33.326098], [2.524822, 2.839941, 41.342604], [1.250803, 1.471467, 27.622205], [1.237643, 1.492713, 35.592297], [1.208008, 1.481504, 43.590144], [4.148118, 1.242815, 27.20064], [4.138382, 1.258684, 35.163417], [4.116213, 1.215391, 43.214292], [1.478342, 4.367381, 27.563273], [1.470039, 4.386316, 35.592238], [1.476474, 4.379145, 43.5954], [4.375917, 4.134095, 27.145119], [4.370778, 4.152287, 35.163359], [4.377122, 4.115659, 43.211458], [5.374703, 5.427725, 21.323454], [5.345141, 5.580958, 29.328363], [5.333965, 5.61279, 37.325583], [5.357171, 5.583703, 45.385879], [3.100602, 2.798675, 29.433047], [3.091731, 2.79029, 37.429558], [3.034572, 2.775302, 45.453358], [-0.017535, -0.052282, 23.382478], [-0.013064, 0.0, 31.378343], [-0.023341, -0.009314, 39.383333], [2.800256, 2.796488, 23.42912], [2.809436, 2.8225, 31.378343], [2.802634, 2.81271, 39.38721], [2.95112, 2.825982, 0.045473], [-0.014129, -0.010512, 27.376573], [-0.018289, 0.0, 35.377828], [-0.009746, -0.0302, 43.396255], [2.813647, 2.804024, 27.391476], [2.804211, 2.8225, 35.377828], [2.796342, 2.789248, 43.405324], [2.824294, 5.560418, 25.388811], [2.824082, 5.568409, 33.375872], [2.818934, 5.542946, 41.399034], [5.617474, 2.716697, 25.359717], [5.612064, 2.745909, 33.380299], [5.604938, 2.727103, 41.401521], [2.764405, 0.042275, 21.486199], [2.791811, 0.062828, 29.379317], [2.784339, 0.076591, 37.379784], [2.835906, 0.01307, 45.433488], [0.004979, 2.89487, 29.375507], [-0.003643, 2.899091, 37.375357], [-0.008802, 2.854551, 45.412076]]}}, "run_times": ["r²SCAN relaxation of a strained layer in the DFT code, 4 runs (20 atoms): 64 to 207 s each on 16 vCPUs (Intel Xeon).", "r²SCAN bands and permittivity of a strained layer in the DFT code, 2 runs (20 atoms): 124 to 141 s each on 16 vCPUs (Intel Xeon).", "r²SCAN, HSE06, dielectric-dependent hybrid and spin–orbit levels of a strained layer in the DFT code, 2 runs (20 atoms): 179 to 203 s each on 16 vCPUs (AMD EPYC, Intel Xeon).", "r²SCAN relaxation of the superlattice (120 atoms): 1,172 s on 16 vCPUs (Intel Xeon)."]}